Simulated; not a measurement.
{"formula": "Cs3Cr2O8H", "space_group": "C2/m", "property": "orbital make-up of the electronic states", "method": {"name": "r²SCAN, with Löwdin's projections of the states", "program": "our DFT code", "known_error": "In our tests on 61 crystals, our DFT code and VASP agreed within 0.05 eV on a centre and 1 point on a share nine times in ten, but another choice of orbitals often changes a share by 10 to 60% of itself, and typically moves a centre by 0.1 eV, or by 0.3 for an early metal's d and 0.7 for a metal's p."}, "notes": ["Our DFT code projects the states on free atoms' orbitals, made orthogonal by Löwdin's method, and our own script averages over energy, so counts and shares are approximate.", "A shell's centre is the mean energy of the middle 80% of its filled states, over all its element's atoms, and its marks are the means around their 10% and 90% points. Its count includes its share of the bonds, so a formally empty shell has one too.", "What a shell has below the lowest energy that is counted, as in the 2s bands of N, O and F, is left out, so its count can be short.", "Energies are from the valence-band top, and states are counted down to −12 eV, or −17 for Cs 5p. A shell may have gaps between its marks, so its centre is a mean and needn't be a level. Weight in a distant band can pull a mark far out, and the centre too.", "The shares of the highest filled and the lowest empty state are means over any states that are degenerate with them. Those within 0.3 eV can differ, since a flatter band nearby can outweigh that state.", "The rest of the states lies in shells that aren't named, such as most elements' outer s, or in no orbital, as between the atoms. Most metals' empty p shells aren't projected on, so their neighbours' counts and shares take in part of that weight.", "The empty d shell of Cs isn't projected on, so the other atoms' shares take in part of that weight.", "These states are calculated without spin–orbit coupling, which would split Cs 5p.", "The remaining notes are on the crystal's structure and ground state.", "In a chromate or an alkali metal's vanadate, the gap in r²SCAN can be too wide, as four were by 15 to 23% in our tests."], "values": {"filled_shells": {"Cs 5p": {"electrons_per_atom": 5.9, "centre_eV": -5.69, "lower_mark_eV": -6.1, "upper_mark_eV": -4.6}, "Cr 3d": {"electrons_per_atom": 3.9, "centre_eV": -3.09, "lower_mark_eV": -4.1, "upper_mark_eV": -2.7}, "O 2p": {"electrons_per_atom": 4.8, "centre_eV": -1.64, "lower_mark_eV": -3.8, "upper_mark_eV": -0.1}, "H 1s": {"electrons_per_atom": 0.3, "centre_eV": -5.7, "lower_mark_eV": -6.1, "upper_mark_eV": -4.0}}, "shares_within_0.3_eV_of_the_valence_band_top_percent": {"O 2p": 98, "the rest": 2}, "shares_within_0.3_eV_of_the_conduction_band_bottom_percent": {"Cr 3d": 54, "O 2p": 38, "H 1s": 1, "the rest": 7}, "shares_of_the_highest_filled_state_percent": {"O 2p": 98, "the rest": 2}, "shares_of_the_lowest_empty_state_percent": {"Cr 3d": 54, "O 2p": 34, "H 1s": 1, "the rest": 11}}, "structure": {"cell": {"a": 10.863, "b": 6.208, "c": 8.541, "beta": 112.55}, "sites": [["Cs", "2a", 0, 0, 0], ["Cs", "4i", 0.2009, 0, 0.617], ["Cr", "4i", 0.4273, 0, 0.2326], ["O", "4i", 0.2893, 0, 0.2639], ["O", "4i", 0.3959, 0, 0.0203], ["O", "8j", 0.0142, 0.2855, 0.3136], ["H", "2b", 0, 0.5, 0]], "relaxed_in": "r²SCAN", "starting_structure": "a calculated one, made by putting other elements into a structure from the Materials Project or the Crystallography Open Database and relaxing it with the learned potential PET-OMat"}, "ground_state": {"method": "r²SCAN", "program": "our DFT code", "energy_above_hull_meV_per_atom": 3, "magnetic_order": "none"}, "notes_on_the_results": {"notes": ["The highest energy at which Cs 5p holds most of the states is −5.21 eV, and the next band begins 1.70 eV above that."]}, "run_times": {"this_property": ["Our DFT code, r²SCAN single point with density of states (14 atoms, 100 k-points, 847-point k-mesh for the density of states): 43 s on 16 vCPUs (Intel Xeon)."]}}